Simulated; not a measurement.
{"formula": "Ba4Rh3ZrO12", "space_group": "R-3m", "property": "magnetic moments under pressure", "method": {"name": "r²SCAN, from cells of slightly less and more volume with the shape and atoms relaxed, at 0 K", "program": "dft", "known_error": "In our tests of r²SCAN on three strongly magnetic metals, the net moment's fall with pressure was within 12% of the measured one in two of them, but three times too small in YFe₂, and in 29 crystals whose d ln m/d ln V was 1 or more, another meta-GGA found no magnetic order in half, and typically differed by a factor of two in the rest."}, "notes": ["The remaining notes are on the crystal's structure and ground state.", "Without a U, r²SCAN can turn an insulating oxide or halide with moments into a metal.", "r²SCAN can give a metal moments that are too large, or that the real one lacks, and can choose the wrong order."], "caution": "The crystal's structure or ground state is in some doubt; see the notes after the results.", "structure": {"cell": {"a": 5.806, "c": 28.685}, "sites": [["Ba", "6c", 0, 0, 0.2134], ["Ba", "6c", 0, 0, 0.3711], ["Rh", "3a", 0, 0, 0], ["Rh", "6c", 0, 0, 0.0869], ["Zr", "3b", 0, 0, 0.5], ["O", "18h", 0.1569, 0.8431, 0.9569], ["O", "18h", 0.1635, 0.8365, 0.1255]], "relaxed_in": "r²SCAN", "starting_structure": "a guess, made by putting other elements into another crystal's structure, and relaxing or resizing it with learned potentials"}, "values": {"log_moment_slope_with_log_volume": 4.19, "hydrostatic_bulk_modulus_GPa": 129}, "ground_state": {"method": "r²SCAN", "program": "dft", "energy_above_hull_meV_per_atom": 0, "magnetic_order": "antiferromagnetic"}, "notes_on_the_results": {"notes": ["With 2% less and more volume (steps of 0.02 in ln V), and the shape and atoms relaxed, in the same magnetic order, the pressure changes by +2.71 and −2.44 GPa, which is a bulk modulus of 129 GPa. Each 1% of volume changes a by 0.34% and c by 0.31%.", "The integral of the spin density's size, which is 0.09 μB per atom, changes by −8.62% when squeezed and by +8.14% when stretched, so d ln m/d ln V is 4.19.", "The remaining notes are on the crystal's structure and ground state.", "The ground state's Fermi level lies about 0.4 eV below a gap of about 1.8 eV, with 6 holes between them for every 40 atoms.", "The ground state leaves out spin–orbit coupling, which is strong on Rh, and can change or remove the moments, and with them the order and any gap."]}, "run_times": {"this_property": ["r²SCAN relaxation in a fixed cell, 5 runs (40 atoms, 196 k-points, spin-polarised): from 68 s (2 steps) to 2.4 min (5 steps) on 16 vCPUs (AMD EPYC), summing to 8.3 min."]}}